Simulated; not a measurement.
{"formula": "Ba2Cu6P5", "space_group": "I4/mmm", "property": "optical response and colour of a metal", "method": {"name": "r²SCAN", "program": "dft", "known_error": "In our tests on 21 metals, its reflectance near 633 nm missed the measured one by 4 percentage points in the median, but by 19 to 28 in copper, TiN and AuAl₂, and in an earlier test by 38 in VN."}, "notes": ["The spectrum is that of independent particles, without local fields or spin–orbit coupling. The free electrons' damping isn't calculated, but taken as 0.1 eV. The transitions between bands are smeared by 0.1 eV, and their lifetimes, which would smooth peaks and dips, are left out.", "A reflectance is a flat surface's at normal incidence, and the colour is that of its mirror reflection in daylight. They and ε are means over polarisations. The film is free-standing and has that mean ε, and the sunlight is AM1.5G. The sphere is far smaller than the wavelength, and a value for a range is a mean over photon energy. The dip is the lowest clear local minimum from 390 to 750 nm, and its place is only rough.", "r²SCAN puts the filled d bands of Cu too high, so any transitions from them begin too low, in a true metal by some tenths of an eV.", "The lowest plasmon is taken as the first energy at which ε₁ rises through zero with an ε₂ under 2, or under 5 if that zero is sharp. The strongest peak of energy loss can lie far higher. Over 8 eV ε₁ often grazes zero, so the plasmon can be many eV wide, and another zero could have counted. Its energy hasn't been tested against measurement."], "structure": {"cell": {"a": 3.96, "c": 29.803}, "sites": [["Ba", "4e", 0, 0, 0.1475], ["Cu", "4d", 0, 0.5, 0.25], ["Cu", "8g", 0, 0.5, 0.0453], ["P", "2a", 0, 0, 0], ["P", "4e", 0, 0, 0.2913], ["P", "4e", 0, 0, 0.4148]], "relaxed_in": "r²SCAN", "starting_structure": "a calculated one, made by putting other elements into a structure from the Materials Project or the Crystallography Open Database and relaxing it with the learned potential PET-OMat"}, "values": {"unscreened_plasma_energy_of_free_electrons_eV": 4.12, "least_unscreened_plasma_energy_over_polarisations_eV": 2.22, "polarisation_of_plasmon_and_onset": "across c", "lowest_plasmon_eV": 13.7, "interband_onset_eV": null, "reflectance_percent": {"450 nm": 21, "550 nm": 28, "633 nm": 38, "650 nm": 38}, "permittivity_at_633_nm": {"ε1": -1.0, "ε2": 5.9}, "dip_in_reflectance": {"wavelength_nm": 510, "reflectance_percent": 17}, "interband_ε2": {"0.5 eV": 46, "0.75 eV": 23, "1 eV": 16, "1.25 eV": 13, "1.5 eV": 6.8, "2 eV": 5.6, "3 eV": 4.9, "5 eV": 10}, "plasmonic_quality_−ε1/ε2_at_633_nm": 0.17, "colour_CIELAB": {"L*": 60, "a*": 14, "b*": 12, "C*": 18}, "sunlight_absorbed_by_an_opaque_piece_percent": 50, "daylight_through_a_10_nm_film_percent": 65, "width_of_hyperbolic_range_eV": 0.0, "absorption_of_a_small_sphere_in_water_um2_per_um3": {"400 to 700 nm": 22, "700 to 1350 nm": 13}, "mean_interband_ε2_from_800_to_2500_nm": 18}, "ground_state": {"method": "r²SCAN", "program": "dft", "energy_above_hull_meV_per_atom": 30, "magnetic_order": "none"}, "notes_on_the_results": {"notes": ["The free electrons' plasma energy is 4.12 eV (4.8 across c and 2.2 along c). The plasmon is given for light polarised across c, where the crystal conducts best. That polarisation's ε₁ first rises through zero at 1.93 eV, but with an ε₂ of 5.4 that is too damped to count as a plasmon. The lowest zero that is sharp, or has little loss, is the plasmon at 13.70 eV. By axis, the lowest plasmons are: none under 8 eV (a zero at 1.93 eV is too damped) across c and 2.36 eV (a zero at 0.13 eV is too damped) along c.", "Up to 8 eV, the mean ε₂ of the transitions between bands has a local peak of 13 at 4.4 eV. For light polarised across c, the ε₂ of the transitions between bands is already over 1 at 0.3 eV, the lowest energy that is looked at, so no onset is given. A clear window, in which it stays under 1 just above the plasmon, is looked for only where the plasmon lies under 5 eV.", "At 633 nm, by axis, ε is 0.16 + 5.5i across c and −3.3 + 6.9i along c. Depending on the polarisation, it reflects 32% across c and 49% along c, a contrast of 18 points by the unrounded values.", "Between 0.5 and 5 eV, a small sphere of it in water absorbs with its most prominent peak at 2.20 eV, where its cross-section for each volume is 36 μm² per μm³ and ε is −2.3 + 4.0i for the polarisation that absorbs most. By 5 eV that cross-section has risen further, to 48. The sphere's plasmon needs ε₁ near −3.5 and a small ε₂.", "From 4.60 eV to 5.36 eV, ε₁ is negative for one polarisation and positive for another, and that is the widest of several such stretches. But to count as hyperbolic it has to be larger in size than ε₂ in both, and no such range is 0.05 eV wide. Within that stretch it comes nearest at 5.04 eV, where ε is −1.8 + 9.9i across c and 1.9 + 10i along c."]}, "run_times": {"this_property": ["r²SCAN single point with independent-particle optics (13 atoms, 256 k-points, 128-point k-mesh for the optics, 161 bands, k·p interpolation between the k-points): 94 s on 4 vCPUs (AMD EPYC)."]}}